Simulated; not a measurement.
{"formula": "GdRu2P2", "space_group": "I4/mmm", "property": "Mössbauer parameters", "of": {"nucleus": "99Ru"}, "method": {"name": "r²SCAN", "program": "dft", "known_error": "In our tests its isomer shifts missed 11 measured ones by 0.06 mm/s on average, of a range of 1.9."}, "notes": ["The parameters are for atoms at rest. Velocities are for the γ ray of 89.4 keV. The coupling is eQVzz, for the excited level's tabulated quadrupole moment Q of +231 mb (Stone, IAEA, INDC(NDS)-0833, 2021).", "The hyperfine field rests on the calculated magnetic order, leaves out its orbital and dipolar parts, which can be as large, and isn't given as a value. In our tests on two oxides, with parallel spins, it was 0.9 and 2.9 times the measured one.", "The isomer shift is against Ru metal, from the density at the nucleus by a straight line that is fitted to the measured shifts of 11 sites. Four of those are complex ions, which we calculated in salts of our own choice. We haven't compared this nucleus's calculated couplings with measured ones.", "Spin–orbit coupling is left out, which can move the gradients at and beside Gd. In our tests it moved some heavy elements' by next to nothing, and Bi's in Bi₂Se₃ by over half.", "The gradients are those of the magnetic state, whose order, uneven filling of the orbitals or slight distortion can give a site a gradient or an asymmetry that the structure's symmetry forbids.", "The remaining notes are on the crystal's structure and ground state.", "r²SCAN can choose the wrong magnetic order in a metal."], "structure": {"cell": {"a": 4.037, "c": 9.676}, "sites": [["Gd", "2a", 0, 0, 0], ["Ru", "4d", 0, 0.5, 0.25], ["P", "4e", 0, 0, 0.3724]], "relaxed_in": "r²SCAN", "starting_structure": "a calculated one from the Materials Project"}, "values": {"sites": {"Ru": {"isomer_shift_mm_per_s": -0.44, "quadrupole_coupling_mm_per_s": 0.04, "Vzz_1e21_V_per_m2": 0.49, "asymmetry": 0, "Vzz_axis": "along c", "contact_hyperfine_field_T": null}}}, "ground_state": {"method": "r²SCAN", "program": "dft", "energy_above_hull_meV_per_atom": 0, "magnetic_order": "antiferromagnetic"}, "notes_on_the_results": {"notes": ["At Ru the calculation gives a contact hyperfine field of zero.", "By Löwdin's projections, Ru's d orbitals hold 7.53 electrons, and dxy + dx²−y² − (dxz + dyz)/2 − dz² is −0.16, with z along the axis of Vzz. These counts move charge from anions to cations, so they compare only between sites with like neighbours, and to about 0.03 electron. A positive imbalance makes Vzz more positive, but uneven p orbitals, which aren't counted, often outweigh it."]}, "run_times": {"this_property": ["r²SCAN single point with electric field gradients, 2 runs (10 atoms, spin-polarised): 28 s (1,152 k-points) and 38 s (2,400 k-points) on 16 vCPUs (AMD EPYC).", "r²SCAN single point (10 atoms, 576 k-points, spin-polarised): 18 s on 16 vCPUs (AMD EPYC).", "Together these used 22 vCPU-minutes."]}}